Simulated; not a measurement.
{"formula": "FeVO4·H2O", "space_group": "P-1", "property": "surface energy and band edges", "of": {"face": "(0 0 1)", "termination": "O, with O at 0.30 Å and FeH2 at 0.54 Å beneath it as cut"}, "method": {"name": "r²SCAN+U (U = 2.5 eV on Fe and 1 eV on V) on a slab, with HSE06 for the band edges that are marked so", "program": "dft", "known_error": "Magnets with a gap are untested, and on ten faces of other crystals ionisation energies were on average 0.8 eV too low in r²SCAN and 0.4 eV off in HSE06, and up to 1.7 and 1.1 too low. No slab in those tests had a U."}, "notes": ["The slab was started in the crystal's magnetic order, and no other was tried at the face.", "The band edges are the crystal's own, and leave out the face's states in the gap.", "The moments are sizes, for each element's outermost atoms, however deep those lie. Each is within a sphere whose radius is about 0.4 of its atom's shortest bond, so a change in that bond at the face changes the value by that alone.", "The cut breaks 6.8 Fe–O (2.08 Å) bonds per nm², for the two new faces together.", "With a U, the d or f electrons at a face may have several states, and no other was sought.", "The slab is bare and stoichiometric. A learned potential (PET-OMat) chose its cut and starting positions, from which r²SCAN+U relaxed it, with its middle held. A reconstruction may have been missed.", "The remaining notes are on the crystal's structure and ground state.", "In our tests on oxides, the gap in r²SCAN with a U missed measured ones by 0.5 eV on average, and was about as often too wide as too narrow.", "r²SCAN+U can choose the wrong magnetic order, or give one to a crystal that really has none."], "values": {"surface_energy_J_per_m2": 0.28, "ionisation_energy_eV": 7.56, "electron_affinity_eV": 4.89, "ionisation_energy_hse06_eV": 8.31, "electron_affinity_hse06_eV": 4.64, "gap_at_face_eV": 2.55, "filled_surface_states_above_valence_top_eV": 0.11, "tensile_surface_stress_averaged_over_directions_N_per_m": 1.2, "outer_atoms_move_out_from_slab_middle_A": {"O": -0.14}, "moment_within_spheres_of_topmost_atoms_μB": {"Fe": 3.88}, "their_moment_within_spheres_in_the_crystal_μB": {"Fe": 3.98}}, "structure": {"cell": {"a": 5.478, "b": 5.654, "c": 6.654, "alpha": 100.65, "beta": 95.08, "gamma": 107.22}, "sites": [["Fe", "2i", 0.1354, 0.2206, 0.2006], ["V", "2i", 0.2407, 0.3772, 0.7454], ["O", "2i", 0.1192, 0.2631, 0.4956], ["O", "2i", 0.1237, 0.1365, 0.8811], ["O", "2i", 0.1456, 0.6334, 0.8353], ["O", "2i", 0.4095, 0.0344, 0.237], ["O", "2i", 0.4276, 0.5294, 0.2221], ["H", "2i", 0.3709, 0.8507, 0.2063], ["H", "2i", 0.4206, 0.8892, 0.8003]], "relaxed_in": "r²SCAN+U (U = 2.5 eV on Fe and 1 eV on V)", "starting_structure": "a measured one from the Crystallography Open Database", "slab": {"atoms": 108, "thickness_A": 19.4, "surface_cell": {"a": 5.65, "b": 10.74, "gamma": 103.0}}}, "ground_state": {"method": "r²SCAN+U", "program": "dft", "energy_above_hull_meV_per_atom": 0, "magnetic_order": "antiferromagnetic"}, "run_times": {"this_property": ["The learned potential PET-OMat, first guess at the structure, which DFT may not use (36 atoms): 16 s on 4 vCPUs (AMD EPYC).", "The learned potential PET-OMat, screening and relaxations of candidate slabs, 5 runs: from 10 s (at most 96 atoms) to 11 min (at most 200 atoms, 9 faces) on 16 vCPUs, summing to 26 min.", "r²SCAN+U relaxation in a fixed cell, 6 runs (6 k-points, spin-polarised, cell with vacuum): from 39 s (72 atoms, 6 steps) to 5.7 min (180 atoms, 6 steps) on 16 vCPUs, summing to 15 min.", "r²SCAN+U single point, 12 runs (spin-polarised): from 9 s (36 atoms, 40 k-points) to 5.0 min (180 atoms, 8 k-points, cell with vacuum) on 16 vCPUs, summing to 15 min.", "r²SCAN+U single point with band energies, 4 runs (spin-polarised): from 9 s (36 atoms, 24 k-points, bands at 1 k-point) to 10 min (180 atoms, 8 k-points, bands at 17 k-points, cell with vacuum) on 16 vCPUs (Intel Xeon), summing to 19 min.", "HSE06 single point with band energies (36 atoms, 24 k-points, bands at 5 k-points, spin-polarised): 58 s on 16 vCPUs (AMD EPYC).", "HSE06 single point, 3 runs (spin-polarised, cell with vacuum): from 2.9 min (108 atoms, 2 k-points) to 5.1 min (72 atoms, 6 k-points) on 16 vCPUs (Intel Xeon), summing to 11 min.", "Together these used 23 vCPU-hours.", "These runs were for 3 cuts of its faces together."]}}